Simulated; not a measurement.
{"property": "core-level binding energies and their shifts (XPS)", "surface": "Ru(0001), with a quarter layer of O in hcp hollows (2×2)", "species": "MoOCl4 (tetrachlorooxomolybdenum), after a reaction on the surface. It is split into Cl3MoO (bonded to the surface's O and Ru) and Cl (bonded to the surface's Ru). Within the adsorbate 1 Mo–Cl bond opened.", "structure_from": "r²SCAN+rVV10 in our DFT code relaxed it, after a search with a learned potential. That search was for the whole adsorbate and met this product on the way, so other products may lie lower, and the barrier to it wasn't calculated. In that functional it lies at -4.28 eV from the clean slab and the free adsorbate.", "series": ["Core levels of the products of the adsorption of compounds of Mo on Ru(0001), with a quarter layer of O in hcp hollows (2×2), changing the ligands", "Core levels of the products of the adsorption of MoOCl4 on metals with adsorbed O, changing the metal, with its usual cover of O", "Core levels of the products of the adsorption of MoOCl4 on the metals, nitrides and oxides that meet in selective deposition, changing the surface", "Core levels of the products of the adsorption of MoOCl4 on Ru(0001), changing how the surface is ended"], "slab": "The slab was cut from the bulk crystal, with 4 atomic layers. The lowest 2 are held at the bulk's places. Here its cell has 64 Ru, 5 O, Mo and 4 Cl in all, on 1.01 nm², which makes 0.99 of the added species per nm².", "definition": "A binding energy is the energy that takes one electron out of that atom's core shell, with the other electrons relaxed and the nuclei held, as in the main line of an X-ray photoelectron spectrum (XPS). It counts from the Fermi level. For a shift from a gas, the clean face's work function is added. A shift is this line less the other, so that a positive one is a higher binding energy. Its initial-state part is the change in the depth of the shell's Kohn–Sham level without a hole, and its final-state part is the rest, which is negative where the hole is better screened. Satellites, multiplets and vibrations are left out.", "method": "Plane-wave PAW DFT in VASP 6.6.1, in r²SCAN, RPBE and PBEsol, all on that one structure, with a cutoff of 450 eV, real-space projectors, Gaussian smearing of 0.15 eV, a shifted 3×3 mesh, and the Coulomb kernel cut off across the vacuum. The PAW files are Ru, O, Mo_sv and Cl_GW. Each energy is the difference of two self-consistent total energies, with and without the hole (ΔSCF). The hole is spherical and has no spin, and the rest of the core is frozen. The runs have no spin. The electron goes to the Fermi level. Our own classical correction, for a charge and its mirror image with the calculated dipole, takes out the repulsion of the hole's periodic images. Charges are Bader's, from critic2, and count the hole's own. They're only a rough guide to a shift, since a hole makes its atom's basin swell, and the border between two atoms of one element moves easily. So a species' gain of Bader electrons overstates what the hole draws from the slab, most of all where its atom is bonded to the surface. A bond here is a distance within about 0.4 Å of the sum of two covalent radii.", "scale": "The calculation gives only differences, so each functional is made to match one measured line of each element, which no shift depends on: Mo 3d5/2 at 227.9 eV from the Fermi level in molybdenum (as given by the X-Ray Data Booklet); Cl 2p3/2 at 207.39 eV in HCl gas (as given by Beach, 1985); O 1s at 539.9 eV in H2O gas (as given by Ozaki et al., 2016); Ru 3d5/2 at 280 eV from the Fermi level in ruthenium (as given by the X-Ray Data Booklet).", "known_errors": "Our lab check was on faces of metals, clean and with atoms or small molecules. r²SCAN missed 19 measured shifts of the substrate's own top atoms by 0.07 eV on average, or 20% of their mean size (RPBE by 0.06 eV and PBEsol by 0.06 eV), and by 0.1 at most, and had the right sign in 15 of the 15 of 0.2 eV or more. It missed 34 binding energies by 0.20 eV on average, or 0.05% (RPBE by 0.26 eV and PBEsol by 0.27 eV), and by 0.7 at most. In a change of those from one species or surface to another it missed by 0.29 eV, or 23% of the changes' mean size. That met our own marks. It had no case like this one, with such a species on this sort of substrate, so these values' errors may be larger. A transition metal's own line in a compound is less sure: r²SCAN missed 6 measured shifts of Ti, Cr, Fe and Co between gases by 0.45 eV on average, or 18% (HSE06 by 0.30 eV). The scale of Mo is set in a metallic crystal, and carries over to other materials less well. On such scales r²SCAN's binding energies of gases were off from measurements by -0.1 to +0.1 eV for Sn, -1.2 to -0.3 eV for Ti, -1.1 to -0.3 eV for Cr, +0.3 to +0.4 eV for Fe and +0.2 to +0.9 eV for Co (at most 0.3%), and no other element was tested. A distance between such a line and another element's has that error too, and shifts between like compounds should be surer. On the molecules by which we chose the PAW files, r²SCAN's shifts differed on average from those of all-electron PySCF, whose whole core relaxes, by 0.17 eV for Mo (3%; 4 molecules; 0.04 eV in the final-state part alone), 0.09 eV for Cl (3%; 7 molecules; 0.03 eV in the final-state part alone), 0.03 eV for O (2%; 8 molecules; 0.05 eV in the final-state part alone) and 0.34 eV for Ru (5%; 3 molecules; 0.07 eV in the final-state part alone). In tests on Al, Cu or Ru, a line moved by 0.02 eV on average and 0.07 at most with the holes twice as far apart, at the same coverage (6 holes, in PBEsol); by 0.01 eV on average and 0.02 at most with a finer k-mesh (6 holes, in PBEsol); by 0.04 eV on average and 0.14 at most with a cutoff of 600 eV and exact projectors (6 holes, in r²SCAN). At the top of a tall species the holes' distance moved one by 0.11 eV. No thicker slab of a metal was tested. No shift of a surface species from a free molecule was checked against measurements, and such a one also has the error of the face's vacuum level. The lines are for this coverage, and include the field of the species in the other cells. In three PBEsol tests outside metals, a quarter of the coverage moved a line by 0.14 to 0.37 eV, or 14 to 27% of the species' change to the vacuum level. A line also depends on its structure: bonds 0.02 Å shorter moved one molecule's Hf 4f by 0.22 eV.", "substrate": {"about": "Its own lines are of a hole in a supercell of 96 atoms of the bulk crystal, at the slab's calculated lattice. The scales' crystals have lattices of their own, so even a pure metal's line can differ a little from the one that sets its scale.", "binding_energy_eV": {"Ru 3d5/2": {"r²SCAN": 279.99, "RPBE": 280.0, "PBEsol": 279.99}}, "clean_face's_work_function_eV": {"r²SCAN": 5.21, "RPBE": 5.02, "PBEsol": 5.3}, "work_function_with_the_species_in_r²SCAN_eV": 5.87}, "lines": [{"line": "Mo 3d5/2", "atom": "Mo1", "which_is": "Mo in Cl3MoO, bonded to O and 3 Cl, and to O and Ru of the surface", "atoms_like_it_with_itself": 1, "bond_lengths_ang": {"O": [1.67], "Cl": [2.3, 2.47, 2.48], "surface O": [2.36], "surface Ru": [2.48]}, "height_over_the_clean_face's_outermost_heavy_atom_ang": 1.3, "binding_energy_eV": {"r²SCAN": 229.3, "RPBE": 229.21, "PBEsol": 229.2}, "shifts": [{"from": "free MoOCl4's Mo bonded to O and 4 Cl", "eV": {"r²SCAN": -5.56, "RPBE": -5.33, "PBEsol": -5.03}, "initial-state_part_in_r²SCAN_eV": -2.24, "final-state_part_in_r²SCAN_eV": -3.32}], "in_r²SCAN": {"bader_charge_without_and_with_the_hole_e": [1.97, 1.56], "species'_gain_of_bader_electrons_with_the_hole": 1.12, "correction_for_the_hole's_images_already_included_eV": 0.0}}, {"line": "Cl 2p3/2", "atom": "Cl2", "which_is": "Cl, bonded to 3 Ru of the surface", "atoms_like_it_with_itself": 1, "bond_lengths_ang": {"surface Ru": [2.45, 2.5, 2.51]}, "height_over_the_clean_face's_outermost_heavy_atom_ang": 0.8, "binding_energy_eV": {"r²SCAN": 198.41, "RPBE": 198.51, "PBEsol": 198.59}, "shifts": [{"from": "free MoOCl4's Cl bonded to Mo", "eV": {"r²SCAN": -2.17, "RPBE": -2.15, "PBEsol": -1.92}, "initial-state_part_in_r²SCAN_eV": 0.44, "final-state_part_in_r²SCAN_eV": -2.61}], "in_r²SCAN": {"bader_charge_without_and_with_the_hole_e": [-0.39, 0.02], "species'_gain_of_bader_electrons_with_the_hole": 0.66, "correction_for_the_hole's_images_already_included_eV": 0.0}}, {"line": "O 1s", "atom": "O3", "which_is": "O in Cl3MoO, bonded to Mo", "atoms_like_it_with_itself": 1, "bond_lengths_ang": {"Mo": [1.67]}, "height_over_the_clean_face's_outermost_heavy_atom_ang": 1.7, "binding_energy_eV": {"r²SCAN": 530.11, "RPBE": 530.13, "PBEsol": 530.28}, "shifts": [{"from": "free MoOCl4's O bonded to Mo", "eV": {"r²SCAN": -3.8, "RPBE": -3.77, "PBEsol": -3.54}, "initial-state_part_in_r²SCAN_eV": -1.23, "final-state_part_in_r²SCAN_eV": -2.57}], "in_r²SCAN": {"bader_charge_without_and_with_the_hole_e": [-0.76, -0.56], "species'_gain_of_bader_electrons_with_the_hole": 0.88, "correction_for_the_hole's_images_already_included_eV": 0.0}}, {"line": "Cl 2p3/2", "atom": "Cl4", "which_is": "Cl in Cl3MoO, bonded to Mo, and to Ru of the surface", "atoms_like_it_with_itself": 2, "bond_lengths_ang": {"Mo": [2.48], "surface Ru": [2.43]}, "height_over_the_clean_face's_outermost_heavy_atom_ang": 1.2, "binding_energy_eV": {"r²SCAN": 198.25, "RPBE": 198.35, "PBEsol": 198.41}, "shifts": [{"from": "free MoOCl4's Cl bonded to Mo", "eV": {"r²SCAN": -2.33, "RPBE": -2.31, "PBEsol": -2.1}, "initial-state_part_in_r²SCAN_eV": -0.1, "final-state_part_in_r²SCAN_eV": -2.23}], "in_r²SCAN": {"bader_charge_without_and_with_the_hole_e": [-0.49, 0.01], "species'_gain_of_bader_electrons_with_the_hole": 0.66, "range_of_the_like_atoms'_initial-state_shifts_from_this_one_eV": [0.0, 0.06], "correction_for_the_hole's_images_already_included_eV": -0.01}}, {"line": "Cl 2p3/2", "atom": "Cl5", "which_is": "Cl in Cl3MoO, bonded to Mo", "atoms_like_it_with_itself": 1, "bond_lengths_ang": {"Mo": [2.3]}, "height_over_the_clean_face's_outermost_heavy_atom_ang": 3.2, "binding_energy_eV": {"r²SCAN": 197.41, "RPBE": 197.56, "PBEsol": 197.6}, "shifts": [{"from": "free MoOCl4's Cl bonded to Mo", "eV": {"r²SCAN": -3.17, "RPBE": -3.11, "PBEsol": -2.91}, "initial-state_part_in_r²SCAN_eV": -1.12, "final-state_part_in_r²SCAN_eV": -2.05}], "in_r²SCAN": {"bader_charge_without_and_with_the_hole_e": [-0.48, 0.04], "species'_gain_of_bader_electrons_with_the_hole": 0.83, "correction_for_the_hole's_images_already_included_eV": -0.09}}, {"line": "Ru 3d5/2", "atom": "Ru6", "which_is": "surface Ru bonded to 9 Ru, and to Cl of the species", "atoms_like_it_with_itself": 3, "bond_lengths_ang": {"Ru": "2.57 to 2.72", "species Cl": [2.43]}, "height_over_the_clean_face's_outermost_heavy_atom_ang": -1.2, "binding_energy_eV": {"r²SCAN": 279.68, "RPBE": 279.71, "PBEsol": 279.73}, "shifts": [{"from": "the substrate's own line", "eV": {"r²SCAN": -0.32, "RPBE": -0.28, "PBEsol": -0.26}, "initial-state_part_in_r²SCAN_eV": -0.29, "final-state_part_in_r²SCAN_eV": -0.03}], "in_r²SCAN": {"bader_charge_without_and_with_the_hole_e": [0.13, -0.17], "range_of_the_like_atoms'_initial-state_shifts_from_this_one_eV": [-0.05, 0.02], "correction_for_the_hole's_images_already_included_eV": 0.0}}, {"line": "O 1s", "atom": "O7", "which_is": "surface O bonded to 3 Ru, and to Mo of the species", "atoms_like_it_with_itself": 1, "bond_lengths_ang": {"Ru": [2.02, 2.03, 2.06], "species Mo": [2.36]}, "height_over_the_clean_face's_outermost_heavy_atom_ang": 0.1, "binding_energy_eV": {"r²SCAN": 530.31, "RPBE": 530.4, "PBEsol": 530.66}, "in_r²SCAN": {"bader_charge_without_and_with_the_hole_e": [-0.95, -0.69], "correction_for_the_hole's_images_already_included_eV": 0.0}}, {"line": "Ru 3d5/2", "atom": "Ru8", "which_is": "surface Ru bonded to O and 9 Ru, and to Mo of the species", "atoms_like_it_with_itself": 1, "bond_lengths_ang": {"O": [2.06], "Ru": "2.58 to 2.84", "species Mo": [2.48]}, "height_over_the_clean_face's_outermost_heavy_atom_ang": -1.1, "binding_energy_eV": {"r²SCAN": 280.04, "RPBE": 280.03, "PBEsol": 280.03}, "shifts": [{"from": "the substrate's own line", "eV": {"r²SCAN": 0.04, "RPBE": 0.04, "PBEsol": 0.03}, "initial-state_part_in_r²SCAN_eV": 0.01, "final-state_part_in_r²SCAN_eV": 0.03}], "in_r²SCAN": {"bader_charge_without_and_with_the_hole_e": [0.05, -0.26], "correction_for_the_hole's_images_already_included_eV": 0.0}}, {"line": "Ru 3d5/2", "atom": "Ru9", "which_is": "surface Ru bonded to O and 9 Ru, and to Cl of the species", "atoms_like_it_with_itself": 2, "bond_lengths_ang": {"O": [2.02], "Ru": "2.57 to 2.86", "species Cl": [2.51]}, "height_over_the_clean_face's_outermost_heavy_atom_ang": -1.1, "binding_energy_eV": {"r²SCAN": 280.15, "RPBE": 280.14, "PBEsol": 280.15}, "shifts": [{"from": "the substrate's own line", "eV": {"r²SCAN": 0.16, "RPBE": 0.15, "PBEsol": 0.16}, "initial-state_part_in_r²SCAN_eV": 0.23, "final-state_part_in_r²SCAN_eV": -0.07}], "in_r²SCAN": {"bader_charge_without_and_with_the_hole_e": [0.34, 0.02], "correction_for_the_hole's_images_already_included_eV": 0.0}}], "agreement_of_the_functionals": {"shifts_whose_sign_they_agree_on": 7, "shifts_whose_sign_they_disagree_on": 0, "other_shifts_within_0.1_eV_of_zero_in_one_or_more": 1, "their_mean_span": "0.20 eV, or 9% of the shifts' mean size"}, "clean_face's_top_atoms'_binding_energies_in_r²SCAN_eV": ["O bonded to 3 Ru, 0.0 Å deep: 530.12", "Ru bonded to O and 9 Ru, 1.1 Å deep: 280.10", "Ru bonded to 9 Ru, 1.2 Å deep: 279.49", "Ru bonded to 12 Ru, 3.2 Å deep: 280.20"], "structure": {"about": "In Å, with z along the outward normal. The atoms with lines are numbered, and the rest of the species and the slab's nearest atoms follow.", "cell_ang": [[10.788, 0.0, 0.0], [-5.394, 9.343, 0.0], [0.0, 0.0, 21.0]], "atoms": ["Mo1 0.00 0.00 0.00", "Cl2 -3.70 -3.56 -0.52", "O3 -1.40 -0.82 0.38", "Cl4 1.54 -1.93 -0.12", "Cl5 1.16 0.66 1.87", "Ru6 1.68 -2.14 -2.54", "O7 1.74 0.97 -1.26", "Ru8 0.28 0.15 -2.46", "Ru9 -4.99 -4.54 -2.44", "Cl -0.90 2.30 -0.11", "Ru 3.13 0.15 -2.49", "O -6.50 -3.70 -1.38", "Ru -3.70 -6.77 -2.51", "Ru -1.00 2.50 -2.53", "Ru -3.71 -2.17 -2.54", "Ru -2.42 -4.54 -2.43", "Ru 3.05 -1.37 -4.57", "Ru 0.32 -1.35 -4.59", "Ru -1.01 -2.08 -2.50", "Ru 1.69 -3.74 -4.57", "Ru -2.31 0.12 -2.49", "Ru -1.00 0.93 -4.58", "Ru -5.04 -6.04 -4.57", "Ru -3.71 -3.75 -4.57", "Ru 4.37 -2.05 -2.49", "Ru -6.40 -3.72 -4.61", "Ru 2.94 -4.54 -2.50", "Ru 1.70 0.98 -4.63", "Ru 0.44 -4.56 -2.50", "O -0.91 -3.72 -1.38", "Ru 4.38 2.51 -2.57", "O -3.73 0.96 -1.36"]}, "run_times": ["the ground state of a slab in VASP, in PBEsol and then RPBE and then r²SCAN (74 atoms): 1,718 s on 16 vCPUs (AMD EPYC).", "a core hole of a slab in VASP, in PBEsol and then RPBE and then r²SCAN, 9 runs (74 atoms): 1,273 to 2,422 s each on 16 vCPUs (AMD EPYC, Intel Xeon)."]}